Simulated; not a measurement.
{"formula": "La6Pd5Pt", "space_group": "Immm", "property": "Bader charges", "method": {"name": "r²SCAN, with Bader's analysis of the density", "program": "our DFT code", "known_error": "In our tests on over 100 crystals, our DFT code's and VASP's mean charges of an element differed by 0.01 e in the median, and by about 0.3 e at most, in perchlorates, where our DFT code's match a calculation with all the electrons."}, "notes": ["A Bader charge is not an oxidation state: in a salt it's usually smaller, and in an alloy it also counts how the atoms share the space.", "Our own script averages the atoms' charges, and gives any maximum of the density on a bond between two like atoms of a non-metal or metalloid to those atoms.", "Electrons between the atoms, as in an electride, count as an atom's unless the density has a maximum there.", "The values leave out spin–orbit coupling."], "structure": {"cell": {"a": 5.177, "b": 7.334, "c": 15.588}, "sites": [["La", "4g", 0, 0.2546, 0], ["La", "8l", 0, 0.2476, 0.3353], ["Pd", "2b", 0, 0.5, 0.5], ["Pd", "4i", 0, 0, 0.1651], ["Pd", "4j", 0.5, 0, 0.3259], ["Pt", "2c", 0.5, 0.5, 0]], "relaxed_in": "r²SCAN", "starting_structure": "a calculated one from the Alexandria database"}, "values": {"mean_charges_e": {"La": 1.41, "Pd": -1.35, "Pt": -1.73}, "mean_basin_volumes_Å3": {"La": 22.0, "Pd": 26.9, "Pt": 29.4}}, "ground_state": {"method": "r²SCAN", "program": "our DFT code", "energy_above_hull_meV_per_atom": 83, "magnetic_order": "none"}, "run_times": {"this_property": ["Our DFT code, r²SCAN single point with Bader charges (12 atoms, 320 k-points): 25 s on 16 vCPUs (Intel Xeon)."]}}